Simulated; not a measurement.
{"material": "amorphous SiO₂/largely crystalline HfO₂ with an oxide layer of 50% In and 50% Na", "family": "dipole layers between amorphous silica and largely crystalline hafnia", "design": {"dopant": "Na", "codopant": "In", "share": 50}, "added_cations_1e14_per_cm2": {"In": 3.63, "Na": 3.63}, "method": "Learned potentials made this structure. NEP89 quenched the two films, and PET-MAD relaxed them, and then, with every mass set to 25 u, melted the middle of the stack at 5000 K, held it at 3200 K for 4.5 ps, cooled it to 1400 K in 9 ps and then to 100 K, and relaxed it. r²SCAN at 500 eV (PAW, Γ point, dipole correction) then relaxed it for up to 12 steps, towards 0.12 eV/Å. Atoms tagged 0 stayed where the potentials put them, and those tagged 2 moved as one body. The undoped stacks' and crystalline oxides' values were calculated beforehand in the DFT code, with the same PAW files. A threshold shift is the vacuum step of a blank, which is the same stack with a layer of HfO₂, less this stack's.", "check_against_measurements": "This method missed its check: for six elements, differences between mean shifts were 0.32 V off, where 0.25 was allowed and predicting no change gives 0.44. That supports a large change's direction, and not its size. The other quantities are unchecked. No measured shift was compared for In. No measured shift was compared for Na.", "limits": "There is no silicon channel, gate metal or fixed charge, and the layer was put at the interface by hand. The potentials have no explicit long-range electrostatics. PET-MAD's energies favour large dipoles more than r²SCAN's do, so it probably exaggerates differences between layers. The slab's free faces can set its gap. The melt's height is fixed by an assumed volume for each oxide, which the added thickness mostly repeats.", "note": "This is one small glass. Its step scatters from glass to glass by 0.6 to 1.2 V, depending on the layer, so only the mean of many is a prediction. A state's shares are as the DFT code divides it among the atoms, and another division would give other shares.", "zero_of_the_shifts": "The blank only adds HfO₂ to HfO₂, which should shift nothing, yet its vacuum step lies 0.26 ± 0.05 V from that of the stack with no layer, for an unknown cause. So the zero of these shifts is unsure by about that much, and those from the blank were mostly more negative than the measured ones.", "threshold_shift_of_all_cells_V": {"mean": -0.918, "standard_error": 0.085, "cells": 128, "mean_from_the_stack_with_no_layer": -0.653}, "r2SCAN": {"vacuum_step_hafnia_less_silica_eV": -0.358, "slab_gap_eV": 2.935, "highest_filled_state_shares": {"O": 0.95, "Si": 0.0, "Hf": 0.05, "In": 0.0, "Na": 0.0}, "lowest_empty_state_shares": {"O": 0.49, "Si": 0.01, "Hf": 0.06, "In": 0.39, "Na": 0.04}, "threshold_shift_V": -0.937, "largest_force_left_eV_per_angstrom": 0.173, "dopants": {"In": {"effective_coordination_number": 4.86, "oxygen_bond_angstrom": 2.148, "share_of_its_oxygens_on_Si": 0.12, "share_of_its_oxygens_on_Hf": 0.82}, "Na": {"effective_coordination_number": 4.33, "oxygen_bond_angstrom": 2.428, "share_of_its_oxygens_on_Si": 0.71, "share_of_its_oxygens_on_Hf": 0.41}}, "Si_O_Si_bridges": 44, "oxygens_on_one_Si": 8, "O_O_bonds": 0}, "structure_from_the_learned_potentials": {"cell_angstrom": [10.5, 10.5, 28.0], "elements": "O O Si O O O O Si O O O Si O O O Si O Si Si O O O O O O O Si O Si Si O O O Si O O Si O Si O Si O O O O Si O O Si O Si O O O O Si O O Si O O Si Si O O Si Si O Si Si O O O O Hf O O O O O O O O O Hf Hf O Hf Hf O O Hf O Hf O O O Hf O Hf Hf O O O O O O Hf Hf O O O Hf Hf O O Hf O Hf O O Hf O O O Hf O O O O Hf Hf O Hf O O O Hf O O O O Hf Hf In O O Na O O O Na Na Na In In O In O O", "tags": "1000100110000110010010110010011010101111100110011111001110000100111100112212111222122212111221121121212122212211121212112222122111122211211121211111111111111111", "positions_angstrom": [[6.318, 9.222, 9.735], [10.329, 9.98, 5.331], [3.38, 1.358, 6.034], [6.757, 5.049, 8.228], [0.928, 9.233, 9.659], [6.169, 8.656, 5.53], [4.841, 9.188, 7.713], [2.352, 8.704, 10.278], [3.33, 5.523, 11.792], [3.032, 5.545, 5.105], [8.821, 7.913, 5.406], [7.364, 7.682, 6.074], [7.902, 3.769, 6.259], [8.228, 7.708, 10.334], [3.006, 2.149, 10.334], [0.332, 0.782, 6.149], [10.494, 8.426, 7.439], [4.071, 2.129, 9.09], [10.331, 9.633, 8.528], [9.469, 2.91, 8.255], [9.355, 5.568, 9.486], [4.723, 3.605, 8.855], [5.239, 5.93, 10.051], [5.258, 1.012, 9.343], [10.488, 4.592, 6.55], [1.016, 7.548, 5.14], [9.914, 4.023, 9.406], [3.54, 8.05, 5.768], [9.413, 3.357, 6.694], [4.128, 6.674, 10.982], [9.388, 0.99, 13.466], [0.295, 0.471, 7.752], [9.372, 3.411, 10.831], [10.304, 8.426, 5.809], [2.987, 7.265, 9.909], [1.853, 0.997, 5.713], [0.828, 7.985, 12.689], [4.851, 7.721, 11.901], [2.582, 1.938, 11.938], [7.803, 3.349, 13.024], [0.361, 0.373, 13.338], [9.912, 2.078, 5.827], [6.963, 6.157, 5.77], [6.792, 3.819, 10.559], [0.955, 4.392, 9.021], [3.625, 4.202, 5.872], [1.872, 6.428, 7.271], [1.154, 1.093, 12.033], [7.657, 8.588, 9.096], [3.557, 9.756, 9.966], [5.85, 4.584, 9.472], [10.433, 9.312, 12.955], [3.558, 1.579, 7.641], [3.666, 2.724, 5.182], [2.31, 3.389, 12.698], [4.958, 9.922, 9.16], [3.793, 1.221, 12.724], [4.324, 0.111, 5.567], [2.386, 6.914, 5.787], [5.187, 4.408, 6.239], [7.48, 7.823, 7.673], [9.194, 6.499, 10.806], [4.714, 9.126, 6.111], [2.556, 3.998, 7.095], [2.105, 8.631, 11.882], [7.995, 4.042, 11.63], [3.475, 4.539, 13.056], [1.332, 0.498, 14.589], [6.7, 4.818, 6.616], [1.29, 4.928, 7.507], [8.27, 5.647, 11.842], [8.802, 9.788, 9.04], [6.297, 5.545, 22.83], [1.047, 8.299, 21.07], [2.881, 7.011, 15.5], [1.038, 5.571, 20.878], [1.276, 9.367, 16.893], [10.14, 1.216, 18.22], [7.715, 10.138, 16.775], [4.55, 8.301, 21.058], [4.549, 0.326, 20.873], [6.297, 0.295, 22.826], [8.03, 4.59, 17.205], [2.794, 5.546, 22.824], [9.799, 9.419, 21.367], [8.045, 1.582, 22.463], [6.337, 4.547, 19.224], [8.046, 6.831, 22.46], [1.023, 10.225, 18.631], [2.827, 9.563, 19.327], [2.833, 4.294, 19.226], [4.547, 1.584, 22.456], [4.545, 3.049, 21.067], [4.367, 0.259, 18.748], [9.26, 5.813, 14.716], [9.796, 7.984, 22.895], [6.312, 0.561, 14.045], [8.223, 0.234, 18.64], [6.294, 7.986, 22.882], [4.422, 5.89, 18.708], [4.546, 6.836, 22.451], [7.829, 7.374, 16.972], [6.294, 2.736, 22.891], [4.584, 7.164, 16.77], [1.042, 3.047, 21.067], [9.794, 5.542, 22.83], [8.052, 8.296, 21.07], [6.128, 8.42, 17.333], [9.792, 4.166, 21.36], [9.793, 2.734, 22.888], [4.534, 4.506, 17.2], [9.714, 4.338, 19.266], [7.995, 5.961, 18.724], [2.793, 4.167, 21.36], [9.713, 9.459, 19.244], [2.8, 7.985, 22.881], [2.709, 10.424, 15.907], [9.8, 0.293, 22.839], [9.657, 3.058, 17.667], [9.894, 6.686, 18.405], [2.794, 2.735, 22.887], [2.8, 9.418, 21.356], [8.052, 0.32, 20.882], [4.548, 5.571, 20.874], [2.495, 1.043, 17.836], [1.045, 1.582, 22.459], [2.801, 0.294, 22.824], [1.01, 3.87, 17.335], [3.29, 8.839, 14.865], [4.896, 2.093, 18.329], [6.236, 3.346, 17.586], [6.296, 4.167, 21.361], [8.043, 3.042, 21.067], [1.043, 6.833, 22.459], [4.888, 3.801, 13.197], [6.306, 9.778, 19.067], [8.044, 5.57, 20.878], [1.157, 5.59, 18.652], [6.178, 7.079, 18.869], [4.624, 9.882, 16.993], [1.042, 0.324, 20.878], [6.444, 2.946, 15.556], [6.303, 9.418, 21.356], [5.045, 2.06, 14.201], [2.995, 3.046, 17.423], [3.656, 1.84, 15.601], [3.106, 5.314, 14.43], [4.087, 9.5, 12.866], [1.224, 7.205, 14.006], [9.198, 2.602, 15.746], [1.324, 6.447, 16.61], [9.011, 1.13, 11.227], [0.744, 4.867, 14.118], [6.923, 7.882, 12.312], [8.065, 4.206, 14.939], [9.814, 7.003, 16.29], [7.757, 2.139, 18.28], [8.041, 0.952, 15.086], [10.492, 7.036, 11.588], [2.71, 6.806, 18.849]]}, "structure_after_r2SCAN": {"cell_angstrom": [10.5, 10.5, 28.0], "elements": "O O Si O O O O Si O O O Si O O O Si O Si Si O O O O O O O Si O Si Si O O O Si O O Si O Si O Si O O O O Si O O Si O Si O O O O Si O O Si O O Si Si O O Si Si O Si Si O O O O Hf O O O O O O O O O Hf Hf O Hf Hf O O Hf O Hf O O O Hf O Hf Hf O O O O O O Hf Hf O O O Hf Hf O O Hf O Hf O O Hf O O O Hf O O O O Hf Hf O Hf O O O Hf O O O O Hf Hf In O O Na O O O Na Na Na In In O In O O", "tags": "1000100110000110010010110010011010101111100110011111001110000100111100112212111222122212111221121121212122212211121212112222122111122211211121211111111111111111", "positions_angstrom": [[6.322, 9.286, 9.729], [10.329, 9.98, 5.331], [3.38, 1.358, 6.034], [6.757, 5.049, 8.228], [0.986, 9.181, 9.584], [6.169, 8.656, 5.53], [4.841, 9.188, 7.713], [2.373, 8.628, 10.23], [3.129, 5.428, 11.57], [3.032, 5.545, 5.105], [8.821, 7.913, 5.406], [7.364, 7.682, 6.074], [7.902, 3.769, 6.259], [8.114, 7.613, 10.292], [2.834, 2.134, 10.183], [0.332, 0.782, 6.149], [10.494, 8.426, 7.439], [4.02, 2.148, 9.078], [10.331, 9.633, 8.528], [9.469, 2.91, 8.255], [9.274, 5.479, 9.349], [4.723, 3.605, 8.855], [5.339, 5.797, 10.198], [5.207, 1.029, 9.4], [10.488, 4.592, 6.55], [1.016, 7.548, 5.14], [9.945, 3.981, 9.399], [3.54, 8.05, 5.768], [9.413, 3.357, 6.694], [4.121, 6.561, 10.975], [8.914, 0.771, 13.047], [0.295, 0.471, 7.752], [9.471, 3.392, 10.84], [10.304, 8.426, 5.809], [3.14, 7.261, 9.816], [1.853, 0.997, 5.713], [0.644, 7.884, 12.47], [4.815, 7.497, 12.035], [2.256, 1.831, 11.718], [7.611, 3.228, 12.87], [-0.068, 0.268, 12.914], [9.912, 2.078, 5.827], [6.963, 6.157, 5.77], [6.872, 3.594, 10.409], [0.972, 4.4, 9.018], [3.625, 4.202, 5.872], [1.872, 6.428, 7.271], [0.84, 1.007, 11.717], [7.643, 8.581, 9.103], [3.563, 9.73, 10.003], [5.9, 4.508, 9.468], [10.191, 9.184, 12.542], [3.558, 1.579, 7.641], [3.666, 2.724, 5.182], [1.981, 3.279, 12.467], [4.935, 9.925, 9.165], [3.425, 1.065, 12.518], [4.324, 0.111, 5.567], [2.386, 6.914, 5.787], [5.187, 4.408, 6.239], [7.48, 7.823, 7.673], [9.096, 6.403, 10.664], [4.714, 9.126, 6.111], [2.556, 3.998, 7.095], [2.045, 8.448, 11.81], [8.041, 3.903, 11.514], [3.134, 4.414, 12.811], [0.802, 0.405, 14.266], [6.7, 4.818, 6.616], [1.29, 4.928, 7.507], [8.207, 5.518, 11.71], [8.803, 9.739, 9.028], [5.849, 5.279, 22.467], [0.599, 8.033, 20.706], [2.493, 6.867, 15.222], [0.591, 5.305, 20.515], [0.675, 9.083, 16.501], [9.705, 0.977, 17.921], [7.314, 9.991, 16.379], [4.103, 8.035, 20.694], [4.102, 0.06, 20.509], [5.85, 0.029, 22.462], [7.569, 4.375, 16.896], [2.347, 5.28, 22.46], [9.352, 9.153, 21.004], [7.598, 1.316, 22.099], [5.887, 4.305, 18.879], [7.598, 6.565, 22.096], [0.555, 9.96, 18.299], [2.366, 9.299, 18.947], [2.39, 4.016, 18.862], [4.099, 1.318, 22.093], [4.098, 2.783, 20.704], [3.92, -0.012, 18.386], [8.827, 5.828, 14.524], [9.349, 7.718, 22.531], [5.98, 0.505, 13.527], [7.781, 0.0, 18.284], [5.847, 7.72, 22.518], [4.024, 5.632, 18.366], [4.099, 6.57, 22.088], [7.47, 7.249, 16.694], [5.847, 2.47, 22.528], [4.198, 6.926, 16.439], [0.595, 2.781, 20.703], [9.346, 5.276, 22.467], [7.605, 8.03, 20.706], [5.714, 8.19, 17.013], [9.344, 3.9, 20.996], [9.346, 2.468, 22.524], [4.116, 4.252, 16.847], [9.294, 4.121, 18.899], [7.607, 5.766, 18.384], [2.346, 3.901, 20.996], [9.251, 9.198, 18.876], [2.352, 7.719, 22.517], [2.164, 10.263, 15.535], [9.352, 0.027, 22.475], [9.232, 2.809, 17.357], [9.505, 6.483, 18.087], [2.346, 2.469, 22.523], [2.352, 9.152, 20.992], [7.605, 0.054, 20.518], [4.1, 5.305, 20.511], [2.005, 0.766, 17.469], [0.597, 1.316, 22.095], [2.354, 0.028, 22.46], [0.579, 3.629, 16.944], [2.874, 8.719, 14.58], [4.429, 1.834, 17.987], [5.796, 3.089, 17.284], [5.849, 3.901, 20.998], [7.596, 2.776, 20.704], [0.596, 6.567, 22.095], [4.552, 3.658, 12.975], [5.875, 9.539, 18.71], [7.596, 5.304, 20.514], [0.74, 5.347, 18.297], [5.761, 6.836, 18.534], [4.22, 9.644, 16.648], [0.594, 0.058, 20.514], [6.108, 2.708, 15.266], [5.856, 9.152, 20.993], [4.655, 1.92, 13.95], [2.56, 2.793, 17.095], [3.222, 1.615, 15.296], [2.745, 5.177, 14.181], [4.107, 9.397, 12.786], [0.834, 7.145, 13.86], [8.871, 2.464, 15.413], [0.96, 6.186, 16.306], [7.068, 0.996, 11.465], [0.424, 4.562, 14.483], [6.859, 7.097, 12.748], [7.734, 4.13, 14.75], [9.549, 7.109, 16.026], [7.335, 1.909, 17.956], [7.675, 0.841, 14.729], [10.46, 6.88, 11.345], [2.311, 6.535, 18.533]]}, "run_times": ["melt and quench of 2 cells with the learned potential PET-MAD, 64 runs (160 atoms): 1,886 to 6,805 s each on 4 vCPUs (AMD EPYC, Intel Xeon).", "r²SCAN relaxation, 128 runs (160 atoms): 115 to 591 s each on 16 vCPUs (AMD EPYC, Intel Xeon).", "HSE06 single point, 4 runs (160 atoms): 429 to 851 s each on 16 vCPUs (AMD EPYC, Intel Xeon)."]}